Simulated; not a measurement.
{"formula": "ScTaV2O6", "space_group": "R3", "property": "magnetic ground state among collinear orders", "method": {"name": "r²SCAN+U (U = 1 eV on V)", "program": "dft", "known_error": "On oxides and halides with a U in our tests, it told rightly whether a magnet has a net moment or is an antiferromagnet in 158 of 184, missed measured ordered moments by 0.3 μB on average, and gave an order to 10 of 11 that really have none. Its competing phases and elements may have used any of our builds. Put on one zero, their energies agreed within 0.13 meV per atom in nine of ten, but about one magnetic run in fifty ended in another state."}, "notes": ["The moments are spins alone, and a site's is that within a sphere whose radius is about 0.4 of its atom's shortest bond.", "A label such as V1 counts that element's sites, in the structure's order.", "The values with spin–orbit coupling rest on a further run, with no atom moved and the spins started along c. All the others leave it out.", "In our tests on oxides, the gap in r²SCAN with a U missed measured ones by 0.5 eV on average, and was about as often too wide as too narrow."], "caution": "Some of these results are doubtful; see the notes after them.", "values": {"magnetic_order": "ferrimagnetic", "kind_of_order_is_decided_in_this_method": true, "net_moment_μB_per_formula_unit": 0.0, "site_moments_μB": {"V1": 2.12, "V2": -2.1}, "with_spin_orbit": {"sizes_of_spin_moments_μB": {"V": 2.11}}, "without_it_on_the_same_k_points": {"sizes_of_spin_moments_μB": {"V": 2.11}}, "list_of_orders": [{"order": "the ground state's order (spins opposed in all of the V1–V2 pairs at 3.85 Å and none of the V1–V1 pairs at 5.24 Å)", "energy_meV_per_magnetic_atom": -43}, {"order": "spins opposed in 2/3 of the V1–V2 pairs at 3.85 Å and 2/3 of the V1–V1 pairs at 5.24 Å", "energy_meV_per_magnetic_atom": -33}, {"order": "spins opposed in half of the V1–V2 pairs at 3.85 Å and none of the V1–V1 pairs at 5.24 Å", "energy_meV_per_magnetic_atom": -27}, {"order": "parallel spins", "energy_meV_per_magnetic_atom": 0}]}, "structure": {"cell": {"a": 5.225, "c": 14.32}, "sites": [["Sc", "3a", 0, 0, 0], ["Ta", "3a", 0, 0, 0.4961], ["V", "3a", 0, 0, 0.2979], ["V", "3a", 0, 0, 0.7978], ["O", "9b", 0.0304, 0.6892, 0.5613], ["O", "9b", 0.0417, 0.3651, 0.0658]], "relaxed_in": "r²SCAN+U (U = 1 eV on V)", "starting_structure": "a calculated one from the Alexandria database"}, "ground_state": {"method": "r²SCAN+U", "program": "dft", "energy_above_hull_meV_per_atom": 6}, "notes_on_the_results": {"notes": ["By their coarse meshes of k-points, the list's energies can be several meV off.", "The lowest calculated mixture of competing phases rests on the fitted energy of V, with which that metal's compounds are usually off by 0.1 eV for each of its atoms, and seldom by over 0.3. Alloys and other metal-rich compounds of V are left out in r²SCAN+U, and one of them might lower the mixture.", "Its opposed V moments are equal, as in an antiferromagnet, and it counts as ferrimagnetic only because no symmetry relates their sites. Spins are opposed in all of the V1–V2 pairs at 3.85 Å and in none of the V1–V1 pairs at 5.22 Å.", "This is the lowest state found from nine collinear starts. The list's distances and energies, per V, are from rougher runs with fewer k-points, on the structure relaxed from parallel spins. With the two compared states relaxed and with the full k-points, this state lies 47 meV per V below parallel spins. The list leaves out further states, from −26 up."]}}